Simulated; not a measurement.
{"formula": "AgMg2GaS4", "space_group": "I-42m", "property": "point defect", "of": {"defect": "S vacancy"}, "method": {"name": "HSE06 supercell at one k-point, with the atoms held where r²SCAN left them after a search in PBEsol, and corrected for its size", "program": "VASP 6.6.1, with our DFT code for the band gap and the permittivities, and pydefect 0.10.1 for the correction", "known_error": "Seven anion vacancies' levels were 0.5 eV from measured ones on average."}, "notes": ["Only the nearest neighbours are listed, so longer bonds may be left out.", "The remaining notes are on the crystal's structure and ground state.", "r²SCAN puts Cu's and Ag's filled d levels too high, so such a compound's gap is typically 0.6 to 1.1 eV too narrow, and can close."], "caution": "Some of these results are doubtful; see the notes after them.", "structure": {"cell": {"a": 5.737, "c": 10.749}, "sites": [["Ag", "2a", 0, 0, 0], ["Mg", "4d", 0, 0.5, 0.25], ["Ga", "2b", 0, 0, 0.5], ["S", "8i", 0.2285, 0.2285, 0.3763]], "relaxed_in": "r²SCAN", "starting_structure": "a calculated one from the Alexandria database"}, "values": {"host_band_gap_eV": 3.27, "stable_charges": [2, 0, -1], "transition_levels": [{"charges": "+2/0", "above_valence_band_eV": 1.34, "below_conduction_band_eV": 1.93}, {"charges": "0/-1", "above_valence_band_eV": 3.12, "below_conduction_band_eV": 0.15}]}, "ground_state": {"method": "r²SCAN", "program": "our DFT code", "energy_above_hull_meV_per_atom": 12, "magnetic_order": "none"}, "notes_on_the_results": {"notes": ["Charges from +2 to −4 were calculated, in a supercell of 48 atoms whose images lie 10.5 Å apart. There, at one mean-value k-point, away from Γ, VASP relaxed 21 defect structures with PBEsol, and then, with r²SCAN, the best at each charge that the defect held. A relaxation stops, often at its first step in the second functional, once it is predicted to gain under 4 meV more in the first or 8 meV in the second, and that gain is counted. One that runs out of steps may have up to 50 meV left. The size correction (after Kumagai and Oba) uses a static permittivity of 7.3.", "VASP then ran HSE06 on five of the defect's structures and on the perfect cell, with the atoms held. Those are the states that were stable in r²SCAN or might become so, and the hybrid hasn't tested any other charge. The valence-band top is the perfect cell's highest level, moved by r²SCAN's step from its k-point to the true top, and the gap of 3.3 eV is HSE06's by our DFT code.", "As the Fermi level rises through the gap, the defect's charge goes from +2 to 0, then −1. (+2/0) lies 1.34 eV above the valence-band top and 1.93 eV below the conduction-band bottom. It takes more than one electron at once (negative U), and there the charge +1 lies 0.54 eV higher. (0/−1) lies 3.12 eV above the valence-band top and 0.15 eV below the conduction-band bottom.", "Counting from the valence-band top, the study from r²SCAN's energies, in the same gap, has (+2/0) at 1.22 eV; (0/−1) at 3.06 eV.", "At a charge of +2, its nearest Ga (at first 2.28 Å away) moves about 0.65 Å outwards, its 2 nearest Mg (at first 2.45 Å away) move about 0.75 Å outwards, and its nearest Ag (at first 2.57 Å away) moves about 0.55 Å outwards. At a charge of 0, one Ag atom nearby moves 1.2 Å towards the site, and then has 1 Ga at 2.60 Å, 2 S at 2.81 Å and 2 Mg at 3.06 to 3.09 Å. At a charge of −1, with one unpaired electron and 51% of the atoms' spin on one Ga and one Ag, one Ag atom nearby moves 1.3 Å towards the site, and then has 1 Ga at 2.62 Å, 2 Mg at 2.83 Å and 2 S at 2.93 Å.", "HSE06 often makes so wide a gap too narrow, by a few tenths of an eV or, in the widest, by over 2 eV, so levels may lie further from one edge or both than is given, and one just inside the true gap may be missed."]}, "run_times": {"this_property": ["Our DFT code, r²SCAN single point (8 atoms, 75 k-points): 8 s on 4 vCPUs (Intel Xeon Platinum 8488C).", "Our DFT code, HSE06 single point with band energies (8 atoms, 75 k-points, bands at 1 k-point): 30 s on 16 vCPUs (AMD EPYC).", "Our DFT code, r²SCAN single point with band energies (8 atoms, 5×5×5 k-mesh, bands at 4 k-points): 5 s on 4 vCPUs (Intel Xeon 6975P-C).", "Our DFT code, r²SCAN DFPT Γ-point phonons, permittivity and Born charges with their ground state (8 atoms, 5×5×5 k-mesh, further k-points of its own for the field's response): 43 s on 4 vCPUs (AMD EPYC 9R45).", "pydefect, finite-size charge corrections, 28 runs: 2 to 3 s each on 4 vCPUs, summing to 72 s.", "Its runs, timed or not, include those on the perfect crystal, and the semilocal search for the defect's structures."]}}